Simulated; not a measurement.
{"formula": "SrCaAu2As2", "space_group": "P-3m1", "property": "relaxed structure and formation energy", "method": {"name": "r²SCAN", "program": "dft", "known_error": "On compounds other than oxides and halides in our tests, it missed measured formation enthalpies by 0.06 eV per atom and volumes by 1.6% on average. Its competing phases and elements may have used one too. Put on one zero, their energies agreed within 0.13 meV per atom in nine of ten, but about one magnetic run in fifty ended in another state."}, "notes": ["A learned potential took the relaxation's first steps, and DFT finished it. No distortion of lower symmetry was looked for, except any that an order of spins or orbitals brings, so the crystal may be unstable against one.", "The values with spin–orbit coupling rest on a further run, with no atom moved. All the others leave it out.", "The hull is built from a list of measured and predicted phases of these elements, in the same method. Most of those were relaxed by a learned potential and then loosely by DFT, which in a few left the potential's cell as it was.", "In our tests the cohesive energies of 22 transition metals missed by 0.4 eV per atom on average, and a compound carries its elements' errors in proportion.", "The states at the Fermi level are averaged over about 0.1 eV.", "The formation energy is relative to fcc Sr (ferromagnetic in r²SCAN, unlike the real metal; the moments lower that metal by about 8 meV per Sr atom), fcc Ca, fcc Au and black As (not its usual form).", "Our list of phases has no other structure of this formula, so none was compared."], "structure": {"cell": {"a": 4.449, "c": 8.232}, "sites": [["Sr", "1a", 0, 0, 0], ["Ca", "1b", 0, 0, 0.5], ["Au", "2d", "1/3", "2/3", 0.2674], ["As", "2d", "1/3", "2/3", 0.7426]], "relaxed_in": "r²SCAN", "before_relaxation": {"source": "a calculated one from the Open Quantum Materials Database", "space_group": "P-3m1", "cell": {"a": 4.485, "c": 8.244}, "sites": [["Sr", "1a", 0, 0, 0], ["Ca", "1b", 0, 0, 0.5], ["Au", "2d", "1/3", "2/3", 0.2667], ["As", "2d", "1/3", "2/3", 0.7418]]}}, "values": {"formation_energy_eV_per_atom": -1.028, "energy_above_hull_meV_per_atom": 0, "cohesive_energy_eV_per_atom": 3.77, "band_gap_eV": 0.0, "states_at_fermi_level_per_eV_per_atom": 0.03, "unenhanced_sommerfeld_coefficient_mJ_per_K2_per_mol_of_atoms": 0.08, "density_g_per_cm3": 7.9, "volume_Å3_per_atom": 23.52, "magnetic_order": "none", "formation_energy_with_spin_orbit_eV_per_atom": -1.035, "band_gap_with_spin_orbit_eV": 0.0, "states_at_fermi_level_with_spin_orbit_per_eV_per_atom": 0.03, "dimensions_of_bonding": 3, "is_polar": false, "nearest_neighbours_Å": {"Au–As": 2.57, "Ca–Au": 3.2, "Sr–As": 3.33}, "neighbours": {"Sr": "6 As at 3.33 Å [SrAs₆ octahedron, angles 84 to 96°]", "Ca": "6 Au at 3.20 Å and 6 As at 3.25 Å [CaAs₆ octahedron, angles 86 to 94°]", "Au": "3 As at 2.57 Å and 3 Ca at 3.20 Å [AuAs₃ trigonal plane]", "As": "3 Au at 2.57 Å, 3 Ca at 3.25 Å and 3 Sr at 3.33 Å"}, "shortest_distances_of_other_pairs_Å": {"Sr–Au": 3.38}, "lowest_mixture_of_other_formulas": [{"formula": "CaAuAs", "space_group": "P6_3/mmc", "share_of_atoms": 0.5, "formation_energy_eV_per_atom": -0.992, "structure_is_from": "the Materials Project"}, {"formula": "SrAuAs", "space_group": "P6_3/mmc", "share_of_atoms": 0.5, "formation_energy_eV_per_atom": -1.062, "structure_is_from": "the Materials Project"}], "energy_above_that_mixture_meV_per_atom": -1}, "notes_on_the_results": {"notes": ["Through its 6 As, Sr shares faces with 2 Ca, edges with 6 Sr and 6 Au, and corners with 12 Ca and 6 Au. Through its 6 As, Ca shares faces with 2 Sr, edges with 6 Ca and 6 Au, and corners with 12 Sr and 6 Au. Through its 3 As, Au shares edges with 3 Sr and 3 Ca, and corners with 3 Sr, 3 Ca and 6 Au (Au–As–Au 120°).", "The relaxed crystal is itself among the listed phases, one from OQMD.", "No lower state came from starting with parallel spins.", "It has no gap, as the valence and conduction bands overlap, by at least 0.24 eV.", "With spin–orbit coupling it has no gap, as the valence and conduction bands overlap by at least 0.22 eV. Without it there is none, as they overlap by at least 0.24 eV. The two overlaps come from different k-points, so a change in them needn't all be the coupling's."]}, "run_times": {"relaxation_and_ground_state": ["The learned potential PET-MAD, first guess at the structure, which DFT may not use (6 atoms): 20 s on 4 vCPUs (AMD EPYC).", "r²SCAN single point, 6 runs (6 atoms): from 7 s (288 k-points, light settings) to 17 s (726 k-points) on 4 vCPUs (AMD EPYC), summing to 75 s.", "r²SCAN relaxation (6 atoms, 196 k-points, 4 steps): 13 s on 4 vCPUs (AMD EPYC).", "r²SCAN single point with band energies, 3 runs (6 atoms, 375 k-points): from 14 s (bands at 41 k-points) to 28 s (bands at 208 k-points) on 4 vCPUs (AMD EPYC), summing to 57 s.", "r²SCAN single point with band energies (6 atoms, 375 k-points, bands at 633 k-points): 14 s on 16 vCPUs (AMD EPYC).", "r²SCAN single point with density of states (6 atoms, 196 k-points, 1,568-point k-mesh for the density of states): 16 s on 4 vCPUs (AMD EPYC).", "r²SCAN+SOC single point with density of states (6 atoms, 196 k-points, 1,568-point k-mesh for the density of states): 44 s on 16 vCPUs (AMD EPYC).", "r²SCAN+SOC single point with band energies (6 atoms, 196 k-points, bands at 11 k-points): 22 s on 4 vCPUs (AMD EPYC).", "Together these used 29 vCPU-minutes."]}}